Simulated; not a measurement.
{"formula": "SrPt4Si4", "space_group": "I422", "property": "orbital make-up of the electronic states", "method": {"name": "r²SCAN, with Löwdin's projections of the states", "program": "our DFT code", "known_error": "In our tests on 61 crystals, our DFT code and VASP agreed within 0.05 eV on a centre and 1 point on a share nine times in ten, but another choice of orbitals often changes a share by 10 to 60% of itself, and typically moves a centre by 0.1 eV, or by 0.3 for an early metal's d and 0.7 for a metal's p."}, "notes": ["Our DFT code projects the states on free atoms' orbitals, made orthogonal by Löwdin's method, and our own script averages over energy, so counts and shares are approximate.", "A shell's centre is the mean energy of the middle 80% of its filled states, over all its element's atoms, and its marks are the means around their 10% and 90% points. Its count includes its share of the bonds, so a formally empty shell has one too.", "Energies are from the Fermi level, and states are counted down to −12 eV, or −17 for Si 3p. A shell may have gaps between its marks, so its centre is a mean and needn't be a level. Weight in a distant band can pull a mark far out, and the centre too.", "Densities of states are of both spins, and are converged to about 5%, except beside narrow peaks and in dips. Those at the Fermi level are averaged over about 0.1 eV, so beside a steep edge they take in its tail.", "The rest of the states lies in shells that aren't named, such as most elements' outer s, or in no orbital, as between the atoms. Most metals' empty p shells aren't projected on, so their neighbours' counts and shares take in part of that weight.", "The empty d shell of Sr is projected on for the shares, and not for the counts.", "The d shell of Sr is wide enough to take in part of the neighbours' states, so its weight at the Fermi level can be too high.", "These states are calculated without spin–orbit coupling, which would split Pt 5d."], "structure": {"cell": {"a": 8.38, "c": 4.651}, "sites": [["Sr", "2a", 0, 0, 0], ["Pt", "8j", 0.1744, 0.6744, 0.25], ["Si", "8j", 0.385, 0.885, 0.25]], "relaxed_in": "r²SCAN", "starting_structure": "a calculated one from the Open Quantum Materials Database"}, "values": {"filled_shells": {"Pt 5d": {"electrons_per_atom": 9.0, "centre_eV": -4.83, "lower_mark_eV": -7.2, "upper_mark_eV": -2.9}, "Si 3p": {"electrons_per_atom": 2.9, "centre_eV": -5.11, "lower_mark_eV": -9.3, "upper_mark_eV": -1.5}}, "states_at_the_fermi_level_per_eV_per_atom": 0.14, "mean_states_per_eV_per_atom_in_ranges_from_the_fermi_level": {"−1.5 to 0 eV": 0.16, "−0.3 to 0 eV": 0.13, "0 to 0.3 eV": 0.26, "0 to 1.5 eV": 0.38}, "shares_at_the_fermi_level_percent": {"Si 3p": 30, "Pt 5d": 22, "Sr 4d": 19, "the rest": 29}, "states_at_the_fermi_level_per_eV_per_atom_of_its_element": {"Sr 4d": 0.24, "Pt 5d": 0.067, "Si 3p": 0.093}}, "ground_state": {"method": "r²SCAN", "program": "our DFT code", "energy_above_hull_meV_per_atom": 0, "magnetic_order": "none"}, "notes_on_the_results": {"notes": ["Within 1.5 eV of the Fermi level the density of states, per eV and atom and averaged over about 0.1 eV, is highest (0.49) at +0.60 eV. Within 1.5 eV of the Fermi level it is lowest (0.12) at −0.05 eV.", "The remaining notes are on the crystal's structure and ground state.", "The crystal's relaxation began in space group I4 with 9 atoms in the primitive cell, and ended within 0.03 Å of the higher symmetry of space group I422."]}, "run_times": {"this_property": ["Our DFT code, r²SCAN single point with density of states, 2 runs (9 atoms, 9×9×9 k-mesh, 16×16×16 k-mesh for the density of states): 50 to 71 s each on 16 vCPUs (AMD EPYC).", "Of these, the runs added for the analysis of the shells (methods run: r²SCAN) used 13 vCPU-minutes.", "Of these, the runs added for the analysis of the Fermi level (methods run: r²SCAN) used 19 vCPU-minutes.", "A calculation may also rest on runs that weren't added for it."]}}